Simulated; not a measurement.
{"formula": "Cu3VS4", "space_group": "P-43m", "property": "the optical frequencies, with the atoms that move in each", "method": {"name": "lattice dynamics at Γ, starting from the crystal as relaxed in r²SCAN0", "program": "our DFT code", "run_in": "r²SCAN0", "as_run": ["Our DFT code calculated the vibrations at Γ by perturbation theory in r²SCAN0, for the relaxed crystal. The force constants come from a coarser k-mesh than usual, and are corrected by the change that r²SCAN shows between the two."], "in_general": "The harmonic frequencies at the zone centre of the primitive cell are calculated in the ground state's own method and magnetic order, for a metal or an insulator. They leave out the longitudinal shift, anharmonicity and the rest of the zone, so they can't show that a crystal is stable. Against 15 or more crystals' measurements, r²SCAN's and HSE06's highest frequency was typically 2 or 3% off, more if soft. Our DFT code gives the force constants, or VASP the forces on displaced atoms, from which our own scripts take them. The scripts impose the crystal's symmetry and the acoustic sum rule, and find the modes."}, "notes": ["Our DFT code calculated the vibrations at Γ by perturbation theory in r²SCAN0, for the relaxed crystal. The force constants come from a coarser k-mesh than usual, and are corrected by the change that r²SCAN shows between the two."], "structure": {"cell": {"a": 5.421}, "sites": [["Cu", "3c", 0, 0.5, 0.5], ["V", "1b", 0.5, 0.5, 0.5], ["S", "4e", 0.2684, 0.2684, 0.2684]], "relaxed_in": "r²SCAN0", "starting_structure": "a measured one from the Crystallography Open Database"}, "values": {"lowest_optical_vibration_at_Γ_in_cm⁻¹": 88, "highest_vibration_at_Γ_without_the_longitudinal_shift_in_cm⁻¹": 472}, "notes_on_the_results": {"notes": ["Optical vibrations at Γ in cm⁻¹, each with the element that has the largest share of its kinetic energy: 88 (×3, 85% Cu), 154 (×3, 92% Cu), 205 (×3, 44% Cu), 269 (×3, 85% S), 300 (×3, 86% S), 314 (×2, 100% S), 420 (100% S), 472 (×3, 52% V). In a polar crystal these are the transverse frequencies.", "Each element's frequency in cm⁻¹, if one of its atoms moved in every primitive cell, all in step, with the other atoms held, as a root mean square over sites and directions: Cu 154, V 361 and S 309. The root mean square of all the frequencies at Γ, with the three acoustic ones as zero, is 270 cm⁻¹."]}, "run_times": {"this_calculation": ["Our DFT code, r²SCAN0 DFPT Γ-point phonons with their ground state (8 atoms, 54 k-points): 3.0 min on 16 vCPUs (AMD EPYC).", "Our DFT code, r²SCAN DFPT Γ-point phonons with their ground state (8 atoms, 54 k-points): 44 s on 4 vCPUs (AMD EPYC).", "Our DFT code, r²SCAN DFPT Γ-point phonons with their ground state (8 atoms, 5×5×5 k-mesh): 74 s on 16 vCPUs (AMD EPYC).", "Together these used 71 vCPU-minutes."]}}